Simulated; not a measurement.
{"material": "amorphous SiO₂/largely crystalline HfO₂ with an oxide layer of 50% Ge and 50% Tl", "family": "dipole layers between amorphous silica and largely crystalline hafnia", "design": {"dopant": "Tl", "codopant": "Ge", "share": 50}, "added_cations_1e14_per_cm2": {"Ge": 3.63, "Tl": 3.63}, "method": "Learned potentials made this structure. NEP89 quenched the two films, and PET-MAD relaxed them, and then, with every mass set to 25 u, melted the middle of the stack at 5000 K, held it at 3200 K for 4.5 ps, cooled it to 1400 K in 9 ps and then to 100 K, and relaxed it. r²SCAN at 500 eV (PAW, Γ point, dipole correction) then relaxed it for up to 12 steps, towards 0.12 eV/Å. Atoms tagged 0 stayed where the potentials put them, and those tagged 2 moved as one body. The undoped stacks' and crystalline oxides' values were calculated beforehand in the DFT code, with the same PAW files. A threshold shift is the vacuum step of a blank, which is the same stack with a layer of HfO₂, less this stack's.", "check_against_measurements": "This method missed its check: for six elements, differences between mean shifts were 0.32 V off, where 0.25 was allowed and predicting no change gives 0.44. That supports a large change's direction, and not its size. The other quantities are unchecked. No measured shift was compared for Ge. No measured shift was compared for Tl.", "limits": "There is no silicon channel, gate metal or fixed charge, and the layer was put at the interface by hand. The potentials have no explicit long-range electrostatics. PET-MAD's energies favour large dipoles more than r²SCAN's do, so it probably exaggerates differences between layers. The slab's free faces can set its gap. The melt's height is fixed by an assumed volume for each oxide, which the added thickness mostly repeats.", "note": "This is one small glass. Its step scatters from glass to glass by 0.6 to 1.2 V, depending on the layer, so only the mean of many is a prediction. A state's shares are as the DFT code divides it among the atoms, and another division would give other shares.", "zero_of_the_shifts": "The blank only adds HfO₂ to HfO₂, which should shift nothing, yet its vacuum step lies 0.26 ± 0.05 V from that of the stack with no layer, for an unknown cause. So the zero of these shifts is unsure by about that much, and those from the blank were mostly more negative than the measured ones.", "threshold_shift_of_all_cells_V": {"mean": -0.809, "standard_error": 0.084, "cells": 128, "mean_from_the_stack_with_no_layer": -0.544}, "r2SCAN": {"vacuum_step_hafnia_less_silica_eV": -0.236, "slab_gap_eV": 2.506, "highest_filled_state_shares": {"O": 0.94, "Si": 0.0, "Hf": 0.05, "Tl": 0.0, "Ge": 0.0}, "lowest_empty_state_shares": {"O": 0.56, "Si": 0.08, "Hf": 0.01, "Tl": 0.05, "Ge": 0.3}, "threshold_shift_V": -0.512, "largest_force_left_eV_per_angstrom": 0.22, "dopants": {"Ge": {"effective_coordination_number": 3.89, "oxygen_bond_angstrom": 1.763, "share_of_its_oxygens_on_Si": 0.44, "share_of_its_oxygens_on_Hf": 0.56}, "Tl": {"effective_coordination_number": 2.3, "oxygen_bond_angstrom": 2.497, "share_of_its_oxygens_on_Si": 0.3, "share_of_its_oxygens_on_Hf": 0.9}}, "Si_O_Si_bridges": 42, "oxygens_on_one_Si": 11, "O_O_bonds": 0}, "structure_from_the_learned_potentials": {"cell_angstrom": [10.5, 10.5, 29.0], "elements": "O Si Si O Si Si O O O O O O O O Si Si O Si O O Si O Si O O O O O O O O O Si Si Si Si O Si O O O O O O O O O Si Si Si O O Si O Si Si Si O O Si O Si O O O O O O O O Si O O O O Hf O Hf Hf O O Hf O O Hf O O O O O O O O O Hf O O O O Hf Hf O Hf Hf Hf O O Hf O Hf O O Hf Hf Hf O Hf O Hf Hf O Hf O O O O O O O O O O O O Hf O O Hf O O Hf Hf O O Tl O Ge Ge O O Ge O Tl Tl O O O Ge O O O Tl", "tags": "001111010100100111101010100001111000001110011111100001000101111000001001212112212111211222221112121212211222212222211212111111122121111222211212111111111111111111", "positions_angstrom": [[3.792, 8.636, 7.591], [7.759, 6.128, 5.858], [0.704, 1.826, 8.883], [3.427, 9.137, 11.98], [0.343, 8.394, 8.917], [10.052, 10.466, 10.835], [2.529, 9.743, 5.662], [4.372, 4.959, 9.824], [0.84, 8.974, 7.465], [9.608, 7.328, 8.894], [9.82, 1.981, 7.994], [0.315, 0.647, 5.974], [1.549, 7.863, 9.78], [5.934, 2.507, 5.568], [5.158, 8.145, 8.332], [7.001, 0.182, 11.51], [8.178, 3.472, 11.635], [3.256, 1.594, 9.273], [6.145, 9.408, 12.078], [5.305, 6.587, 7.95], [2.349, 10.416, 16.714], [7.894, 6.068, 7.469], [5.03, 3.628, 10.498], [7.062, 10.428, 5.522], [6.292, 3.005, 9.697], [6.581, 5.103, 5.41], [7.075, 1.338, 7.72], [5.059, 8.904, 5.285], [7.426, 7.683, 5.449], [5.056, 8.38, 9.921], [8.613, 0.02, 11.602], [2.29, 0.937, 12.802], [8.559, 4.961, 11.151], [0.003, 4.905, 5.997], [1.467, 10.311, 6.747], [2.9, 5.617, 5.791], [6.392, 8.9, 7.59], [5.436, 4.038, 5.875], [3.986, 2.442, 10.577], [4.87, 7.049, 12.198], [6.489, 0.4, 10.008], [0.161, 3.307, 5.844], [8.515, 2.015, 5.671], [7.218, 5.914, 10.952], [9.585, 7.623, 14.293], [0.108, 1.431, 10.338], [2.003, 2.76, 9.15], [7.025, 2.995, 12.66], [6.106, 1.547, 8.941], [7.073, 1.446, 6.102], [10.377, 5.223, 7.596], [4.625, 1.343, 8.299], [3.629, 8.592, 5.955], [9.135, 4.84, 9.685], [6.535, 8.962, 5.951], [9.963, 1.967, 6.374], [4.356, 5.309, 8.215], [2.53, 9.245, 19.152], [9.2, 5.596, 5.276], [2.317, 10.316, 11.652], [2.762, 0.324, 10.183], [4.862, 8.562, 11.507], [9.943, 9.66, 9.469], [1.372, 5.433, 5.323], [4.016, 4.548, 5.204], [2.956, 5.472, 7.417], [5.168, 4.098, 7.491], [2.117, 0.875, 7.821], [7.386, 3.342, 14.124], [3.246, 7.139, 5.384], [9.157, 5.873, 8.449], [6.55, 1.491, 12.373], [4.311, 7.48, 23.796], [2.219, 1.036, 17.927], [0.814, 10.295, 23.751], [5.841, 0.139, 19.769], [4.718, 8.98, 20.213], [0.813, 3.675, 22.261], [4.314, 8.926, 22.274], [5.97, 9.561, 18.092], [6.065, 5.09, 21.779], [2.667, 5.255, 19.58], [7.518, 1.29, 19.617], [9.645, 7.736, 17.58], [4.312, 3.674, 22.263], [10.331, 10.345, 14.511], [2.278, 0.829, 15.372], [6.065, 10.34, 21.789], [0.812, 5.04, 23.736], [7.811, 10.294, 23.75], [7.815, 5.041, 23.736], [2.563, 5.089, 21.78], [6.33, 4.032, 18.079], [0.205, 9.109, 20.0], [0.86, 2.701, 18.362], [7.81, 2.236, 23.792], [7.853, 3.982, 20.187], [7.81, 7.481, 23.794], [0.457, 2.87, 16.359], [6.062, 6.336, 23.366], [7.579, 8.138, 18.187], [4.311, 2.234, 23.794], [0.813, 8.928, 22.276], [9.335, 3.028, 15.252], [9.747, 8.934, 15.765], [2.564, 2.56, 21.979], [9.563, 7.814, 21.984], [7.813, 8.928, 22.275], [9.562, 10.34, 21.794], [5.995, 5.296, 19.612], [6.062, 7.813, 21.983], [2.562, 10.341, 21.792], [9.562, 6.335, 23.366], [9.561, 1.093, 23.375], [2.562, 6.336, 23.366], [4.326, 6.48, 19.692], [9.539, 5.325, 19.739], [0.813, 2.237, 23.791], [9.488, 0.193, 19.808], [6.062, 1.089, 23.373], [3.649, 9.476, 16.78], [0.984, 8.018, 18.503], [0.019, 2.365, 13.753], [9.484, 5.688, 12.269], [2.608, 6.916, 17.936], [0.971, 1.203, 20.066], [9.672, 1.455, 18.31], [9.562, 2.561, 21.98], [4.317, 10.292, 23.748], [7.893, 6.477, 19.465], [4.314, 5.04, 23.736], [5.961, 6.963, 17.823], [0.765, 6.396, 19.693], [0.796, 3.888, 20.137], [4.27, 8.158, 18.397], [9.564, 5.089, 21.778], [6.061, 2.561, 21.98], [7.812, 3.676, 22.262], [2.563, 7.815, 21.984], [4.337, 4.061, 20.168], [7.972, 2.819, 18.361], [2.563, 1.091, 23.374], [7.899, 9.249, 19.931], [0.813, 7.481, 23.795], [5.989, 0.243, 15.774], [7.946, 9.228, 16.411], [6.176, 5.952, 12.331], [1.068, 1.02, 14.112], [7.088, 6.173, 13.776], [0.754, 9.794, 11.71], [8.909, 6.114, 13.91], [4.117, 1.108, 19.82], [1.87, 4.909, 15.783], [1.74, 6.443, 11.519], [9.402, 5.017, 15.118], [5.643, 4.083, 12.076], [7.94, 2.288, 16.446], [2.517, 0.404, 19.776], [2.355, 4.073, 18.021], [9.565, 4.102, 18.174], [1.009, 9.407, 16.815], [5.485, 4.705, 16.038]]}, "structure_after_r2SCAN": {"cell_angstrom": [10.5, 10.5, 29.0], "elements": "O Si Si O Si Si O O O O O O O O Si Si O Si O O Si O Si O O O O O O O O O Si Si Si Si O Si O O O O O O O O O Si Si Si O O Si O Si Si Si O O Si O Si O O O O O O O O Si O O O O Hf O Hf Hf O O Hf O O Hf O O O O O O O O O Hf O O O O Hf Hf O Hf Hf Hf O O Hf O Hf O O Hf Hf Hf O Hf O Hf Hf O Hf O O O O O O O O O O O O Hf O O Hf O O Hf Hf O O Tl O Ge Ge O O Ge O Tl Tl O O O Ge O O O Tl", "tags": "001111010100100111101010100001111000001110011111100001000101111000001001212112212111211222221112121212211222212222211212111111122121111222211212111111111111111111", "positions_angstrom": [[3.792, 8.636, 7.591], [7.759, 6.128, 5.858], [0.723, 1.821, 8.872], [3.444, 9.174, 11.98], [0.336, 8.394, 8.911], [10.078, 10.476, 10.828], [2.529, 9.743, 5.662], [4.387, 4.946, 9.819], [0.84, 8.974, 7.465], [9.584, 7.359, 8.822], [9.82, 1.981, 7.994], [0.315, 0.647, 5.974], [1.51, 7.824, 9.789], [5.934, 2.507, 5.568], [5.158, 8.145, 8.332], [7.025, 0.177, 11.5], [8.198, 3.645, 11.756], [3.276, 1.617, 9.302], [6.163, 9.402, 12.056], [5.305, 6.587, 7.95], [2.446, 10.764, 17.015], [7.894, 6.068, 7.469], [5.059, 3.634, 10.52], [7.062, 10.428, 5.522], [6.309, 3.002, 9.701], [6.581, 5.103, 5.41], [7.075, 1.338, 7.72], [5.059, 8.904, 5.285], [7.426, 7.683, 5.449], [5.042, 8.376, 9.919], [8.635, 0.0, 11.583], [2.312, 0.914, 12.914], [8.509, 5.132, 11.21], [0.003, 4.905, 5.997], [1.467, 10.311, 6.747], [2.9, 5.617, 5.791], [6.392, 8.9, 7.59], [5.436, 4.038, 5.875], [4.005, 2.452, 10.589], [4.813, 7.064, 12.216], [6.502, 0.391, 9.998], [0.161, 3.307, 5.844], [8.515, 2.015, 5.671], [7.115, 5.971, 10.953], [9.042, 7.747, 14.705], [0.123, 1.445, 10.331], [2.018, 2.767, 9.132], [7.111, 2.983, 12.746], [6.111, 1.547, 8.949], [7.073, 1.446, 6.102], [10.377, 5.223, 7.596], [4.625, 1.343, 8.299], [3.629, 8.592, 5.955], [9.131, 4.945, 9.76], [6.535, 8.962, 5.951], [9.963, 1.967, 6.374], [4.356, 5.309, 8.215], [2.649, 9.674, 19.565], [9.2, 5.596, 5.276], [2.336, 10.356, 11.702], [2.755, 0.369, 10.22], [4.864, 8.564, 11.51], [9.968, 9.68, 9.458], [1.372, 5.433, 5.323], [4.016, 4.548, 5.204], [2.956, 5.472, 7.417], [5.168, 4.098, 7.491], [2.117, 0.875, 7.821], [7.462, 3.172, 14.235], [3.246, 7.139, 5.384], [9.157, 5.873, 8.449], [6.62, 1.522, 12.321], [4.514, 8.0, 24.14], [2.316, 1.437, 18.176], [1.017, 10.814, 24.095], [6.048, 0.637, 20.106], [4.907, 9.508, 20.552], [1.016, 4.194, 22.605], [4.517, 9.446, 22.618], [6.188, 10.057, 18.413], [6.268, 5.609, 22.123], [2.865, 5.715, 19.92], [7.694, 1.839, 19.97], [9.886, 7.838, 17.852], [4.516, 4.193, 22.607], [10.828, 9.878, 14.549], [2.362, 1.059, 15.592], [6.268, 10.859, 22.133], [1.015, 5.559, 24.08], [8.014, 10.813, 24.094], [8.018, 5.56, 24.08], [2.766, 5.608, 22.124], [6.506, 4.554, 18.43], [0.156, 9.619, 20.078], [1.025, 3.18, 18.646], [8.014, 2.756, 24.136], [8.075, 4.509, 20.519], [8.014, 8.0, 24.138], [0.549, 3.334, 16.614], [6.265, 6.855, 23.71], [7.816, 8.622, 18.634], [4.514, 2.754, 24.138], [1.016, 9.447, 22.62], [9.438, 3.162, 15.512], [9.918, 8.946, 16.083], [2.767, 3.079, 22.322], [9.766, 8.333, 22.328], [8.016, 9.446, 22.619], [9.765, 10.859, 22.138], [6.178, 5.831, 19.948], [6.265, 8.332, 22.327], [2.765, 10.86, 22.135], [9.765, 6.854, 23.71], [9.764, 1.612, 23.719], [2.766, 6.855, 23.71], [4.488, 6.984, 20.102], [9.764, 5.835, 20.08], [1.016, 2.756, 24.134], [9.634, 0.773, 20.156], [6.265, 1.608, 23.717], [3.784, 9.882, 17.164], [1.155, 8.432, 18.835], [-0.086, 2.049, 14.148], [9.351, 5.998, 12.298], [2.81, 7.35, 18.312], [1.147, 1.686, 20.373], [9.813, 1.993, 18.606], [9.765, 3.08, 22.324], [4.52, 10.812, 24.092], [8.126, 7.02, 19.905], [4.517, 5.559, 24.08], [6.19, 7.493, 18.336], [0.992, 6.906, 20.14], [0.997, 4.364, 20.452], [4.456, 8.624, 18.791], [9.767, 5.608, 22.122], [6.264, 3.08, 22.324], [8.014, 4.195, 22.605], [2.766, 8.334, 22.328], [4.527, 4.56, 20.489], [8.161, 3.374, 18.722], [2.766, 1.61, 23.718], [8.0, 9.802, 20.325], [1.016, 8.0, 24.139], [6.228, 0.422, 16.064], [8.372, 9.742, 16.894], [6.082, 5.917, 12.345], [1.182, 0.866, 14.309], [6.958, 6.018, 13.823], [0.782, 9.814, 11.693], [8.758, 6.232, 13.991], [4.284, 1.577, 20.063], [1.79, 5.519, 16.239], [1.64, 6.686, 11.744], [9.516, 5.05, 14.948], [5.632, 4.068, 12.097], [7.932, 2.823, 16.789], [2.687, 0.87, 20.076], [2.511, 4.542, 18.307], [9.781, 4.62, 18.5], [1.124, 9.737, 17.128], [5.57, 3.968, 16.313]]}, "run_times": ["melt and quench of 2 cells with the learned potential PET-MAD, 64 runs (162 atoms): 2,270 to 5,699 s each on 4 vCPUs (AMD EPYC, Intel Xeon).", "r²SCAN relaxation, 128 runs (162 atoms): 89 to 699 s each on 16 vCPUs (AMD EPYC, Intel Xeon).", "HSE06 single point, 4 runs (162 atoms): 408 to 1,136 s each on 16 vCPUs (AMD EPYC, Intel Xeon)."]}